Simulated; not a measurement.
{"formula": "Na6MgBr8", "space_group": "Fm-3m", "property": "electric field gradients and quadrupole couplings", "method": {"name": "r²SCAN+rVV10", "program": "dft", "known_error": "In our tests on 74 crystals, 83 quadrupole couplings of various elements lay typically 10% from the measured ones, and within 25% four times in five, though small ones can be far off."}, "notes": ["The gradients are for atoms at rest. Vzz is the tensor's principal value of largest size. A coupling is the size of eQVzz/h, for the isotope's tabulated quadrupole moment Q (Stone, IAEA, INDC(NDS)-0833, 2021). A site's number counts its element's sites in the structure's order.", "The remaining notes are on the crystal's structure and ground state.", "The gap of a halide in r²SCAN+rVV10 is typically 25 to 35% too narrow, by our tests."], "values": {"sites": {"Na": {"Vzz_1e21_V_per_m2": 0.181, "asymmetry": 0.61, "isotope": "23Na", "quadrupole_coupling_size_MHz": 0.455, "highest_NQR_line_MHz": 0.241}, "Mg": {"Vzz_1e21_V_per_m2": 0.0}, "Br1": {"Vzz_1e21_V_per_m2": 0.0}, "Br2": {"Vzz_1e21_V_per_m2": 5.36, "asymmetry": 0.0, "Vzz_axis": "along ⟨100⟩ (towards a neighbouring Mg)", "isotope": "79Br", "quadrupole_coupling_size_MHz": 40.0, "highest_NQR_line_MHz": 20.0}}}, "structure": {"cell": {"a": 11.712}, "sites": [["Na", "24d", 0, 0.25, 0.25], ["Mg", "4a", 0, 0, 0], ["Br", "8c", 0.25, 0.25, 0.25], ["Br", "24e", 0.2311, 0, 0]], "relaxed_in": "r²SCAN+rVV10", "starting_structure": "a calculated one, made by putting other elements into a structure from the Materials Project or the Crystallography Open Database and relaxing it with the learned potential PET-OMat"}, "ground_state": {"method": "r²SCAN+rVV10", "program": "dft", "energy_above_hull_meV_per_atom": 4, "magnetic_order": "none"}, "notes_on_the_results": {"notes": ["By Löwdin's projections, Br2's p orbital along the axis of Vzz holds 1.90 electrons, and the two across it 1.92 each on average. These counts move charge from anions to cations, so they compare only between sites with like neighbours, and to about 0.03 electron. In our tests an imbalance of under 0.2 electron followed the gradient poorly."]}, "run_times": {"this_property": ["r²SCAN+rVV10 single point with electric field gradients (15 atoms, 5×5×5 k-mesh): 16 s on 4 vCPUs (Intel Xeon).", "r²SCAN+rVV10 single point (15 atoms, 5×5×5 k-mesh): 27 s on 4 vCPUs (Intel Xeon).", "Together these used 2.9 vCPU-minutes."]}}